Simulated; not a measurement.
{"title": "On GaF₃(01-12) at its fivefold site, one Ga atom takes 2 SCH₃ in exchange for the surface's halide", "sort": "ligand exchange", "process": "A model of a step in thermal atomic layer etching. Materials and reagents are varied systematically, so this pair needn't be a known or workable etch.", "surface": "GaF₃(01-12) at its fivefold site. The reacting atom is one of the top Ga atoms, chosen for its low coordination. It starts with 5 F as neighbours, of which no F is terminal.", "notation": "Each energy is that of its equation's right side less the left, so it's negative where energy is released. What isn't in square brackets is a gas.", "series": [{"series": "On fluorides and fluorinated surfaces, a metal atom takes 2 SCH₃ in exchange for the surface's halide", "what_changes": "the surface", "here": "GaF₃(01-12) at its fivefold site"}, {"series": "On GaF₃(01-12) at its fivefold site, one Ga atom takes 2 of an anionic ligand in exchange for the surface's halide", "what_changes": "the ligand", "here": "SCH₃"}, {"series": "On GaF₃(01-12) at its fivefold site, one Ga atom takes one SCH₃ after another", "what_changes": "their number", "here": 2}], "method": {"slab": "The slab was cut from the crystal, at r²SCAN+rVV10's lattice, as a stoichiometric and nonpolar one whose ending the learned potential PET-MAD chose. Both its sides were relaxed in r²SCAN+rVV10 before its lowest atoms were held. For this record DFT relaxed all but the 56 held atoms of the slab's 192 (Ga₄₈F₁₄₄), in a periodic cell of 14.21 by 14.21 Å at 86° (2.01 nm²) that is 30 Å high.", "dft": "Plane-wave PAW DFT in our DFT code, with a cutoff of 570 eV (around which the plane waves fade out), the Γ point alone, Gaussian smearing of 0.02 eV and a dipole correction. Each gas is one molecule in a box, at the same cutoff. Structures were converged on r²SCAN+rVV10's own forces, to 0.03 eV/Å unless a doubt says otherwise, by our optimiser, in which a learned potential only chooses the next point. Each energy is then a single point with a search for lower electronic states, magnetic ones included. The values in HSE06-D3(BJ), rev-vdW-DF2, RPBE and ωB97M-V are such single points on r²SCAN+rVV10's structures, and not those methods' own minima or saddles. RPBE has no dispersion term, so can put a state that dispersion binds, as it does a large adsorbed molecule, far too high.", "search": "Each changed surface was searched with the potential PET-MAD-S 1.6, learned from r²SCAN without spin, with D3(BJ) added, in 192 to 480 relaxations from random starts, short hot dynamics, ligands placed anew and hops of anions. Only forms in which every ligand is whole and bonded to the reacting atom, and no other metal atom has moved by over 1.6 Å, were counted. Those counts include a deeper search, from new starts and with more moves of anions, for the surface with 2 SCH₃ on its Ga atom and 2 F fewer and the surface without its Ga atom and 3 F. The vacancy was also searched without the limit on moves. More starts were then made from these states' forms and their relatives' (with other ligands, or more or fewer, on this slab or a like one), and most were first relaxed and ranked with a second learned potential. Such a start led DFT to the given form of [the surface with 1 SCH₃ on its Ga atom and 1 F fewer] and [the surface without its Ga atom and 3 F, with its other metal atoms free to change sites]. This record's counts and times leave out that ranking, and the starts that weren't kept. Molecules' shapes and spins were searched with the learned potential OrbMol-v2. DFT relaxed the lowest one or few of each, and its own lowest is given. A lower form may exist.", "crystal": "The bulk crystal is GaF₃ in the space group R-3c, relaxed in r²SCAN+rVV10, with a 5×5×5 mesh of k-points."}, "known_errors": ["This sort missed our check against the temperatures at which chlorosilanes and TiCl₄ begin to etch fluoride powders, which tests only an order. Over 17 cases, the energy of an atom's whole removal from one flat face in r²SCAN+rVV10 put 28 of 38 like pairs (74%) in the measured order, where the mark was 75% and chance gives 50%. Those cases rest on seven slabs, and no other ligand or sort of surface was tested.", "A search with twice the effort and another seed led DFT to a form of one of the changed surfaces over 0.1 eV lower in 11 of 46 repeated cases (by up to 1.33 eV). Those repeats were made without any deeper search. On halides, slabs with 1.5 to 2.1 times the atoms changed 12 cases' energies by 0.076 eV on average (2.1% of their mean size), and by at most 0.22. VASP, on the same structures and where it found the same total moments, changed 26 cases' energies by 0.035 eV on average (1.3% of their mean size), and by at most 0.18. A finer k-mesh changed 24 cases' energies by 0.007 eV on average (0.2% of their mean size), and by at most 0.08.", "With two or more ligands on the atom, one search alone can miss a far lower form. ", "Molecules and crystals passed our check of the changes between like cases, against measured or tabulated enthalpies, which include the vibrations that these energies lack. r²SCAN+rVV10's mean errors, with their shares of the enthalpies' mean size, were 0.17 eV (5%) for 19 sublimations of halides, 0.10 eV (9%) for 13 gaseous dimers and adducts, 0.31 eV (33%) for 9 gas reactions that each exchange two to four F for Cl (half of it from InF₃ alone) and 0.33 eV (35%) for 4 reactions that form gaseous acetylacetonates. In the first two groups its values mostly lie above the enthalpies. On r²SCAN+rVV10's structures the four shares were 4, 8, 50 and 52% in HSE06-D3(BJ); 11, 10, 39 and 46% in rev-vdW-DF2; 43, 42, 41 and 53% in RPBE; 4, 5, 35 and 24% in ωB97M-V.", "Energies are electronic ones, extrapolated to no smearing, with no zero-point, thermal or entropy terms and no spin–orbit coupling. They hold for this slab and coverage, and the slab's size wasn't varied for this case.", "These are differences between minima. No barrier was calculated, nor any decomposition of the ligands, and each gas is the one written molecule, though some would condense or form larger ones."], "values": [{"quantity": "energy to take up the last ligand from its acid", "definition": "[the surface with 1 SCH₃ on its Ga atom and 1 F fewer] + CH₃SH → [the surface with 2 SCH₃ on its Ga atom and 2 F fewer] + HF", "eV": {"r²SCAN+rVV10": 0.07, "HSE06-D3(BJ)": -0.07, "rev-vdW-DF2": -0.01, "RPBE": 0.53, "ωB97M-V": 0.08}, "agreement": "The 4 methods with dispersion disagree on the sign, and span 0.15 eV. RPBE, without dispersion, has the same sign as r²SCAN+rVV10."}, {"quantity": "energy for the atom to leave with its ligands", "definition": "[the surface with 2 SCH₃ on its Ga atom and 2 F fewer] → [the surface without its Ga atom and 3 F] + GaF(SCH₃)₂", "eV": {"r²SCAN+rVV10": 4.64, "HSE06-D3(BJ)": 4.2, "rev-vdW-DF2": 3.75, "RPBE": 1.37, "ωB97M-V": 4.45}, "agreement": "The 4 methods with dispersion agree on the sign, and span 0.89 eV, or 19% of r²SCAN+rVV10's value. RPBE, without dispersion, has the same sign as r²SCAN+rVV10."}, {"quantity": "energy for the atom to leave as its plain halide", "definition": "[the starting surface] → [the surface without its Ga atom and 3 F] + GaF₃", "eV": {"r²SCAN+rVV10": 4.76, "HSE06-D3(BJ)": 4.23, "rev-vdW-DF2": 3.73, "RPBE": 2.28, "ωB97M-V": 4.55}, "agreement": "The 4 methods with dispersion agree on the sign, and span 1.03 eV, or 22% of r²SCAN+rVV10's value. RPBE, without dispersion, has the same sign as r²SCAN+rVV10."}, {"quantity": "energy of the whole removal from this site", "definition": "[the starting surface] + 2 CH₃SH → [the surface without its Ga atom and 3 F] + GaF(SCH₃)₂ + 2 HF", "eV": {"r²SCAN+rVV10": 4.33, "HSE06-D3(BJ)": 3.69, "rev-vdW-DF2": 3.28, "RPBE": 1.94, "ωB97M-V": 4.16}, "agreement": "The 4 methods with dispersion agree on the sign, and span 1.05 eV, or 24% of r²SCAN+rVV10's value. RPBE, without dispersion, has the same sign as r²SCAN+rVV10."}, {"quantity": "energy of the vacancy's healing", "definition": "[the surface without its Ga atom and 3 F] → [the surface without its Ga atom and 3 F, with its other metal atoms free to change sites]", "eV": {"r²SCAN+rVV10": -1.06, "HSE06-D3(BJ)": -1.05, "rev-vdW-DF2": -1.06, "RPBE": -1.36, "ωB97M-V": -1.1}, "agreement": "The 4 methods with dispersion agree on the sign, and span 0.05 eV, or 5% of r²SCAN+rVV10's value. RPBE, without dispersion, has the same sign as r²SCAN+rVV10."}, {"quantity": "energy of the whole removal from the bulk crystal", "definition": "[one Ga atom's share of the bulk crystal] + 2 CH₃SH → GaF(SCH₃)₂ + 2 HF", "eV": {"r²SCAN+rVV10": 2.5, "HSE06-D3(BJ)": 1.99, "rev-vdW-DF2": 1.76, "RPBE": 0.79, "ωB97M-V": 2.37}, "agreement": "The 4 methods with dispersion agree on the sign, and span 0.74 eV, or 30% of r²SCAN+rVV10's value. RPBE, without dispersion, has the same sign as r²SCAN+rVV10."}], "notes": ["In the search for the surface with 2 SCH₃ on its Ga atom and 2 F fewer, the learned potential met a form 0.95 eV below its own lowest, in which a ligand broke up or bonded to another atom than a metal's, and which DFT didn't calculate. That form was passed over, so the state may be metastable.", "The energies of leaving and removal are to the vacancy at the atom's own site. Adding the energy of healing gives them once its neighbours have moved."], "states": {"about": "All of these are r²SCAN+rVV10's, unless a key names another method. An atom's number is its place in the cell, and a bonded neighbour is any atom within about 1.3 times the sum of the covalent radii. A slab's gap and edges are those of the whole thin slab at its k-points, surface states and underside included, so they aren't the material's own. Where a molecule has no bound empty level, its LUMO is a state of its box. The dipole is the whole cell's, and is positive where its positive end is on top. Numbers differ from state to state. Positions are those of the reacting atom, its ligands and their bonded neighbours, or of the atoms around a vacancy, with the vacuum along +z.", "each": [{"state": "the starting surface", "formula": "Ga₄₈F₁₄₄", "bonded_neighbours_Å": {"Ga44": "F173 1.83, F96 1.84, F172 1.84, F171 1.85, F175 1.85"}, "bonds_that_tie_it_to_the_surface_Å": {"Ga44": [1.83, 1.84, 1.84, 1.85, 1.85]}, "bader_charges_e": {"Ga44": 2.23}, "gap_eV": {"r²SCAN+rVV10": 4.49, "HSE06-D3(BJ)": 6.03}, "band_edges_from_the_vacuum_eV": {"r²SCAN+rVV10": {"highest_filled": -10.25, "lowest_empty": -5.76}, "HSE06-D3(BJ)": {"highest_filled": -11.43, "lowest_empty": -5.4}}, "dipole_e_Å": 0.0, "positions_Å": "Ga44 1.17 7.77 14.68; F96 -0.48 7.32 15.37; F171 2.97 8.10 14.45; F172 1.01 9.45 15.44; F173 0.60 8.18 12.99; F175 1.55 5.98 14.48"}, {"state": "the surface with 1 SCH₃ on its Ga atom and 1 F fewer", "formula": "Ga₄₈CH₃SF₁₄₃", "other_starts_relaxed_by_dft_lie_higher_by_eV": [0.12, 0.12, 0.21, 0.28], "bonded_neighbours_Å": {"Ga44": "F172 1.89, F96 1.90, F175 1.91, F173 1.94, F171 1.94, S192 2.45"}, "bonds_that_tie_it_to_the_surface_Å": {"Ga44": [1.89, 1.9, 1.91, 1.94, 1.94]}, "ligands'_bonds_to_metal_atoms_Å": ["SCH₃: S192–Ga44 2.45, S192–Ga46 2.34"], "rise_from_its_starting_place_Å": 0.2, "bader_charges_e": {"Ga44": 2.08, "S192": -0.42, "sum over the ligands": -0.25}, "gap_eV": {"r²SCAN+rVV10": 3.32, "HSE06-D3(BJ)": 4.29}, "dipole_e_Å": 0.8}, {"state": "the surface with 2 SCH₃ on its Ga atom and 2 F fewer", "formula": "Ga₄₈C₂H₆S₂F₁₄₂", "other_starts_relaxed_by_dft_lie_higher_by_eV": [0.04, 0.23, 0.35], "bonded_neighbours_Å": {"Ga44": "F96 1.91, F171 1.92, F174 1.93, F172 1.98, S191 2.33, S196 2.52"}, "bonds_that_tie_it_to_the_surface_Å": {"Ga44": [1.91, 1.92, 1.93, 1.98]}, "ligands'_bonds_to_metal_atoms_Å": ["SCH₃: S191–Ga44 2.33, S191–Ga48 2.34", "SCH₃: S196–Ga44 2.52, S196–Ga45 2.32"], "rise_from_its_starting_place_Å": 0.3, "bader_charges_e": {"Ga44": 1.91, "S191": -0.46, "S196": -0.43, "sum over the ligands": -0.59}, "gap_eV": {"r²SCAN+rVV10": 3.1, "HSE06-D3(BJ)": 4.04}, "band_edges_from_the_vacuum_eV": {"r²SCAN+rVV10": {"highest_filled": -7.89, "lowest_empty": -4.79}, "HSE06-D3(BJ)": {"highest_filled": -8.47, "lowest_empty": -4.43}}, "dipole_e_Å": 1.11, "positions_Å": "Ga44 1.23 7.48 14.98; Ga45 1.10 4.27 15.04; Ga48 1.48 11.40 15.17; F96 -0.64 7.07 15.07; F171 3.02 8.01 14.56; F172 0.74 8.10 13.16; F174 1.64 5.84 14.05; S191 0.75 9.42 16.17; C192 1.83 9.38 17.64; H193 1.74 10.36 18.10; H194 1.44 8.62 18.31; H195 2.86 9.17 17.37; S196 1.37 5.75 16.81; C197 -0.21 5.86 17.72; H198 -0.21 5.07 18.47; H199 -1.06 5.76 17.05; H200 -0.26 6.83 18.20"}, {"state": "CH₃SH", "formula": "CH₄S", "bonded_neighbours_Å": {"H1": "S2 1.34"}, "bader_charges_e": {"H1": -0.06, "S2": 0.02}}, {"state": "HF", "formula": "HF", "bonded_neighbours_Å": {"H1": "F2 0.92"}, "bader_charges_e": {"H1": 0.72, "F2": -0.72}}, {"state": "the surface without its Ga atom and 3 F", "formula": "Ga₄₇F₁₄₁", "other_starts_relaxed_by_dft_lie_higher_by_eV": [0.08, 0.1, 0.12, 0.19], "bonded_neighbours_Å": {"F170": "Ga40 1.77", "F172": "Ga44 1.72", "F95": "Ga15 1.73", "Ga47": "F180 1.72, F158 1.84, F173 1.89, F166 1.92, F76 1.93", "Ga44": "F172 1.72, F168 1.85, F169 1.89, F98 1.91, F171 1.92", "Ga45": "F179 1.72, F140 1.83, F127 1.86, F148 1.94, F167 1.97", "Ga31": "F174 1.86, F138 1.87, F141 1.90, F139 1.91, F137 1.92, F140 1.94"}, "gap_eV": {"r²SCAN+rVV10": 4.33, "HSE06-D3(BJ)": 5.87}, "dipole_e_Å": 0.64, "positions_Å": "Ga31 8.52 7.81 14.83; Ga44 1.09 4.17 14.93; Ga45 5.00 7.67 15.12; Ga47 1.45 11.27 14.92; F95 12.64 7.85 16.36; F170 0.66 8.26 12.97; F172 1.39 5.84 15.25"}, {"state": "GaF(SCH₃)₂", "formula": "GaC₂H₆S₂F", "other_starts_relaxed_by_dft_lie_higher_by_eV": [0.12], "bonded_neighbours_Å": {"Ga1": "F2 1.76, S3 2.16, S8 2.16"}, "bader_charges_e": {"Ga1": 1.45, "F2": -0.73, "S3": -0.43, "S8": -0.43}, "homo_lumo_gap_eV": {"r²SCAN+rVV10": 4.55, "HSE06-D3(BJ)": 5.27}, "positions_Å": "Ga1 9.31 8.45 9.44; F2 10.20 7.49 8.26; S3 7.24 8.80 8.93; C4 7.18 7.98 7.30; H5 7.68 7.01 7.33; H6 7.64 8.61 6.54; H7 6.13 7.84 7.07; S8 10.47 9.05 11.16; C9 12.06 8.24 10.74; H10 12.75 8.52 11.54; H11 12.44 8.60 9.79; H12 11.95 7.16 10.71"}, {"state": "GaF₃", "formula": "GaF₃", "bonded_neighbours_Å": {"Ga1": "F4 1.72, F2 1.72, F3 1.72"}, "bader_charges_e": {"Ga1": 2.07, "F4": -0.69}}, {"state": "the surface without its Ga atom and 3 F, with its other metal atoms free to change sites", "formula": "Ga₄₇F₁₄₁", "other_starts_relaxed_by_dft_lie_higher_by_eV": [0.74, 0.94, 0.95, 1.15, 1.26], "bonded_neighbours_Å": {"F172": "Ga45 1.95, Ga44 1.96", "Ga45": "F95 1.85, F170 1.86, F169 1.90, F172 1.95, F97 1.98, F96 1.99", "F169": "Ga45 1.90, Ga47 1.97", "F170": "Ga45 1.86, Ga40 1.89", "F95": "Ga45 1.85, Ga15 1.92", "Ga15": "F174 1.71, F179 1.89, F99 1.90, F177 1.91, F95 1.92", "Ga31": "F139 1.72, F138 1.84, F137 1.90, F166 1.91, F127 2.01", "Ga16": "F102 1.85, F101 1.87, F100 1.89, F177 1.90, F99 1.91, F98 1.93"}, "gap_eV": {"r²SCAN+rVV10": 4.44, "HSE06-D3(BJ)": 5.98}, "dipole_e_Å": 0.3}]}, "run_times": ["r²SCAN+rVV10 relaxation in our DFT code, with the learned potential PET-MAD choosing the steps, 21 runs (188 to 200 atoms): 59 to 837 s each on 16 vCPUs (AMD EPYC, AMD EPYC 9755, Intel Xeon).", "r²SCAN+rVV10 single point in our DFT code, with a search for lower electronic states, 21 runs (188 to 200 atoms): 98 to 468 s each on 16 vCPUs (AMD EPYC, AMD EPYC 9755, Intel Xeon, Intel Xeon 6975P-C).", "search for low forms with the learned potential PET-MAD and D3(BJ), 7 runs (188 to 200 atoms): 2,524 to 4,671 s each on 16 vCPUs (AMD EPYC, Intel Xeon).", "search for low forms with the learned potential PET-MAD and D3(BJ) (192 atoms): 2,441 s on 32 vCPUs (Intel Xeon).", "rev-vdW-DF2 single point in our DFT code, with a search for lower electronic states, 5 runs (188 to 200 atoms): 71 to 292 s each on 16 vCPUs (AMD EPYC, AMD EPYC 9755, Intel Xeon).", "RPBE single point in our DFT code, with a search for lower electronic states, 5 runs (188 to 200 atoms): 50 to 222 s each on 16 vCPUs (AMD EPYC, AMD EPYC 9755, Intel Xeon).", "HSE06-D3(BJ) single point in our DFT code, with a search for lower electronic states, 2 runs (188 to 192 atoms): 20 to 21 s each on one H200.", "ωB97M-V single point in our DFT code, with a search for lower electronic states (192 atoms): 58 s on one H200.", "HSE06-D3(BJ) single point in our DFT code, with a search for lower electronic states, 3 runs (188 to 200 atoms): 21 to 32 s each on one H100.", "ωB97M-V single point in our DFT code, with a search for lower electronic states, 4 runs (188 to 200 atoms): 59 to 71 s each on one H100.", "search for a molecule's low forms with the learned potential OrbMol-v2, 4 runs (2 to 12 atoms): 11 to 41 s each on 8 vCPUs (AMD EPYC).", "r²SCAN+rVV10 relaxation of a molecule in our DFT code, with the learned potential OrbMol-v2 choosing the steps, 5 runs (2 to 12 atoms): 12 to 48 s each on 16 vCPUs (AMD EPYC, Intel Xeon).", "r²SCAN+rVV10 single point of a molecule in our DFT code, with a search for lower electronic states, 5 runs (2 to 12 atoms): 29 to 86 s each on 8 vCPUs (AMD EPYC).", "rev-vdW-DF2 single point of a molecule in our DFT code, with a search for lower electronic states, 4 runs (2 to 12 atoms): 18 to 69 s each on 8 vCPUs (AMD EPYC).", "RPBE single point of a molecule in our DFT code, with a search for lower electronic states, 4 runs (2 to 12 atoms): 9 to 60 s each on 8 vCPUs (AMD EPYC).", "HSE06-D3(BJ) single point of a molecule in our DFT code, with a search for lower electronic states, 3 runs (2 to 6 atoms): 19 to 25 s each on 8 vCPUs (AMD EPYC).", "ωB97M-V single point of a molecule in our DFT code, with a search for lower electronic states, 3 runs (2 to 6 atoms): 61 to 85 s each on 8 vCPUs (AMD EPYC).", "HSE06-D3(BJ) single point of a molecule in our DFT code, with a search for lower electronic states (12 atoms): 13 s on one H100.", "ωB97M-V single point of a molecule in our DFT code, with a search for lower electronic states (12 atoms): 23 s on one H100.", "r²SCAN+rVV10 single point of the bulk crystal in our DFT code, with a search for lower electronic states (8 atoms): 5 s on 16 vCPUs (AMD EPYC).", "rev-vdW-DF2 single point of the bulk crystal in our DFT code, with a search for lower electronic states (8 atoms): 5 s on 16 vCPUs (AMD EPYC).", "RPBE single point of the bulk crystal in our DFT code, with a search for lower electronic states (8 atoms): 4 s on 16 vCPUs (AMD EPYC).", "HSE06-D3(BJ) single point of the bulk crystal in our DFT code, with a search for lower electronic states (8 atoms): 56 s on 16 vCPUs (AMD EPYC).", "ωB97M-V single point of the bulk crystal in our DFT code, with a search for lower electronic states (8 atoms): 18 s on one H200."]}